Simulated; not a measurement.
{"series": "CH3C(CH2)(CH3)NH2* → CH3C(CH2)2NH2* + H*, on the clean faces of conductors", "what_changes": "the face", "about": "These values are gathered from the members' own records, and the series may have further members that aren't given here. A pair of members is compared in the methods that have both. The methods disagree on it if two put it in opposite orders, each by more than any stated margin, and it's otherwise too close to tell if one is within that margin. Signs are counted likewise. A percentage is null where the mean size is within the margin. Agreement between methods doesn't show that they're right.", "quantities": [{"quantity": "the reaction's energy, in eV", "methods_and_checks": ["Plane-wave PAW DFT. rev-vdW-DF2 made the structures and vibrations, from starts that learned potentials proposed, and r²SCAN+rVV10, optB88-vdW and RPBE are single points on those structures. optB88-vdW is close kin to rev-vdW-DF2, so their agreement shows little, and RPBE has no dispersion, so it binds large fragments too weakly. A star marks what is adsorbed. Each fragment is alone in its cell on a clean face, where a film that grows is crowded and rough. Energies are electronic, with no zero-point energy unless they say so. Against 9 binding energies of H, O and small molecules on Ru, Rh and Ir, derived from measurements, the mean absolute error was 0.33 eV (29% of the mean size) in rev-vdW-DF2, 0.49 (43%) in r²SCAN+rVV10, 0.33 (29%) in optB88-vdW and 0.29 (25%) in RPBE. In rev-vdW-DF2, all of them were too strong. RPBE's error is mostly that of NH₃ and two alkanes, which it binds too weakly or not at all. In rev-vdW-DF2, 7 differences between them of over 0.2 eV (0.61 on average) were 25% off, and 100% had the right sign. So rev-vdW-DF2 missed our pass mark (0.2 eV and 25%, with differences under 50% off and 85% right in sign). Trends between faces are barely tested. No measured case had a halogen, a precursor or a large ligand, or was on Mo or a compound."], "members": [{"member": "Pt(111)", "rev-vdW-DF2": -0.3, "r²SCAN+rVV10": -0.47, "optB88-vdW": -0.19, "RPBE": -0.05}, {"member": "β-Mo₂N(001)", "rev-vdW-DF2": -0.38, "r²SCAN+rVV10": -0.34, "optB88-vdW": -0.25, "RPBE": 0.04}], "agreement": {"margin": 0.05, "all methods but RPBE": {"on_each_member's_sign": {"agree": 2, "disagree": 0}, "on_each_pair's_order": {"agree": 0, "disagree": 1}}, "all methods": {"on_each_member's_sign": {"agree": 0, "disagree": 0, "too_close_to_tell": 2}, "on_each_pair's_order": {"agree": 0, "disagree": 1}}, "r²SCAN+rVV10 against rev-vdW-DF2": {"on_each_member's_sign": {"agree": 2, "disagree": 0}, "on_each_pair's_order": {"agree": 0, "disagree": 1}, "mean_difference": -0.065, "mean_absolute_difference_as_percent_of_the_mean_size": 30.9, "mean_absolute_difference_in_changes_between_members_as_percent_of_their_mean_size": 262.5}, "optB88-vdW against rev-vdW-DF2": {"on_each_member's_sign": {"agree": 2, "disagree": 0}, "on_each_pair's_order": {"agree": 1, "disagree": 0}, "mean_difference": 0.12, "mean_absolute_difference_as_percent_of_the_mean_size": 35.3, "mean_absolute_difference_in_changes_between_members_as_percent_of_their_mean_size": 25.0}, "RPBE against rev-vdW-DF2": {"on_each_member's_sign": {"agree": 0, "disagree": 0, "too_close_to_tell": 2}, "on_each_pair's_order": {"agree": 0, "disagree": 1}, "mean_difference": 0.335, "mean_absolute_difference_as_percent_of_the_mean_size": 98.5, "mean_absolute_difference_in_changes_between_members_as_percent_of_their_mean_size": 212.5}}}, {"quantity": "the barrier, as the rise from the reactants to the highest of them, the top and the products, in eV", "methods_and_checks": ["Plane-wave PAW DFT. rev-vdW-DF2 made the structures and vibrations, from starts that learned potentials proposed, and r²SCAN+rVV10, optB88-vdW and RPBE are single points on those structures. optB88-vdW is close kin to rev-vdW-DF2, so their agreement shows little, and RPBE has no dispersion, so it binds large fragments too weakly. A star marks what is adsorbed. Each fragment is alone in its cell on a clean face, where a film that grows is crowded and rough. Energies are electronic, with no zero-point energy unless they say so. Against 15 barriers of small molecules on Ru, Rh, Ir and NiAl, derived from measurements (three are those of functionals that match molecular beams, one of them RPBE), the mean absolute error was 0.41 eV (46% of the mean size) in rev-vdW-DF2, 0.50 (55%) in r²SCAN+rVV10, 0.35 (39%) in optB88-vdW and 0.16 (18%) in RPBE. On average rev-vdW-DF2 put the 7 from the gas 0.56 eV (77%) too low, the 5 splittings on the surface 0.29 eV (31%) too low and the 3 recombinations 0.28 eV (22%) too high. In rev-vdW-DF2, 29 differences between them of over 0.2 eV (0.87 on average) were 58% off, and 86% had the right sign. So rev-vdW-DF2 missed our pass mark (0.2 eV and 25%, with differences under 50% off and 85% right in sign). RPBE met it. Trends between faces are barely tested. No measured case had a halogen, a precursor or a large ligand, or was on Mo or a silicide."], "members": [{"member": "Pt(111)", "rev-vdW-DF2": 0.68, "r²SCAN+rVV10": 0.61, "optB88-vdW": 0.81, "RPBE": 0.93}, {"member": "β-Mo₂N(001)", "rev-vdW-DF2": 0.62, "r²SCAN+rVV10": 0.66, "optB88-vdW": 0.77, "RPBE": 0.97}], "agreement": {"margin": 0.05, "all methods but RPBE": {"on_each_member's_sign": {"agree": 2, "disagree": 0}, "on_each_pair's_order": {"agree": 0, "disagree": 0, "too_close_to_tell": 1}}, "all methods": {"on_each_member's_sign": {"agree": 2, "disagree": 0}, "on_each_pair's_order": {"agree": 0, "disagree": 0, "too_close_to_tell": 1}}, "r²SCAN+rVV10 against rev-vdW-DF2": {"on_each_member's_sign": {"agree": 2, "disagree": 0}, "on_each_pair's_order": {"agree": 0, "disagree": 0, "too_close_to_tell": 1}, "mean_difference": -0.015, "mean_absolute_difference_as_percent_of_the_mean_size": 8.5, "mean_absolute_difference_in_changes_between_members_as_percent_of_their_mean_size": 183.3}, "optB88-vdW against rev-vdW-DF2": {"on_each_member's_sign": {"agree": 2, "disagree": 0}, "on_each_pair's_order": {"agree": 0, "disagree": 0, "too_close_to_tell": 1}, "mean_difference": 0.14, "mean_absolute_difference_as_percent_of_the_mean_size": 21.5, "mean_absolute_difference_in_changes_between_members_as_percent_of_their_mean_size": 33.3}, "RPBE against rev-vdW-DF2": {"on_each_member's_sign": {"agree": 2, "disagree": 0}, "on_each_pair's_order": {"agree": 0, "disagree": 0, "too_close_to_tell": 1}, "mean_difference": 0.3, "mean_absolute_difference_as_percent_of_the_mean_size": 46.2, "mean_absolute_difference_in_changes_between_members_as_percent_of_their_mean_size": 166.7}}}]}